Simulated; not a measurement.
{"formula": "TiFeP", "space_group": "Pnma", "property": "dilute substitutional solute", "of": {"solute": "Au"}, "method": {"name": "r²SCAN supercell, relaxed in a fixed cell and corrected for its strain", "program": "dft", "known_error": "In pure non-magnetic metals, plain r²SCAN missed 22 measured heats of solution by 0.13 eV on average and up to 0.5, 32 changes of volume by 0.6 Å³ and up to 3.8, with transition metals' the worst, and 18 bindings with a vacancy by 0.07 eV and up to 0.2, and all three heats at saturation were 0.3 to 0.7 eV too high; no compound was checked; no magnet was checked in this functional."}, "notes": ["One atom of Au took the place of one of P or Ti or Fe in an antiferromagnetic supercell of 72 atoms that repeats every 9.4 Å, and the atoms were relaxed in the fixed cell. Each of three unlike sites was calculated.", "The remaining notes are on the crystal's structure and ground state.", "r²SCAN puts the magnetic metals Cr, Fe and Co too low in energy beside many of their compounds, so one that has been made can seem unstable, most of all where that element is among its competing phases.", "r²SCAN can give a metal moments that are too large, or that the real one lacks, and can choose the wrong order."], "values": {"replaces": "P", "heat_of_solution_from_its_element_eV": 1.18, "chemical_potential_of_the_replaced_atom_for_that_heat_from_its_element_eV": -2.33, "heat_of_solution_at_saturation_eV": 1.61, "change_of_volume_Å3_per_solute_atom": 12.4}, "structure": {"cell": {"a": 6.115, "b": 3.433, "c": 7.19}, "sites": [["Ti", "4c", 0.0344, 0.25, 0.1691], ["Fe", "4c", 0.1356, 0.25, 0.5634], ["P", "4c", 0.2604, 0.25, 0.8688]], "relaxed_in": "r²SCAN", "starting_structure": "a calculated one from the Materials Project"}, "ground_state": {"method": "r²SCAN", "program": "dft", "energy_above_hull_meV_per_atom": 16, "magnetic_order": "antiferromagnetic"}, "notes_on_the_results": {"notes": ["Its heat of solution on P is 1.18 eV, counted from fcc Au (space group Fm-3m). That is for the growth of the host that favours the solute most, with a chemical potential, counted from the element at 0 K, of −2.33 eV for P, in equilibrium with solid Ti₇P₄ from the Materials Project and solid TiFe₂ (structure by analogy). The heat would be 1.65 eV on Ti and 1.72 eV on Fe, in the growth that favours each. So those differences needn't be site preferences. The Au prefers the site of P to that of Fe by 0.84 eV where the host is grown poorest in P, the site of Ti to that of Fe by 0.32 eV where it is poorest in Ti, and the site of Fe to that of P by 0.28 eV where it is poorest in Fe. At saturation the heat on P is 1.61 eV, with chemical potentials, counted from the elements at 0 K, of −0.40 eV for Au and −2.30 eV for P, in equilibrium with solid TiAu₂ from the Materials Project and solid TiFe₂ (structure by analogy). That heat depends on how stable solid TiFe₂ really is, for which only a predicted structure was used. The higher the heat at saturation, the less dissolves.", "With the Au on P, relaxing moves the nearest atoms: 4 Fe by 0.11 to 0.24 Å outwards; 5 Ti by 0.10 Å outwards on average. The Au ends 0.07 Å off the site, and as nearest neighbours has 4 Fe at 2.50 to 2.53 Å and 5 Ti at 2.59 to 2.66 Å. By the cell's stress and the host's bulk modulus, each atom of Au would swell the crystal by 12.4 Å³, or 98% of a mean atom's volume. For the fixed cell's strain, 0.06 eV has been taken off its energy there. For a large misfit, larger cells changed the heats by up to 0.2 eV in our three tests, and may change them by more. The Au itself has next to no moment. The cell has a net moment of 0.11 μB.", "On Ti the Au would change the volume by +5.0 Å³, and has 5 P at 2.55 to 2.70 Å, 6 Fe at 2.76 to 2.92 Å and 2 Ti at 2.96 Å. On Fe it would change the volume by +7.9 Å³, and has 4 P at 2.43 to 2.51 Å, 2 Fe at 2.67 Å and 5 Ti at 2.76 to 2.91 Å.", "No site between the atoms was calculated. Each cell was relaxed again after the Au had been pushed 0.3 Å off its place, so that no symmetry could hold it. That gained no more than 0.02 eV. A lower form may still have been missed. Zero-point motion and the entropy of vibrations are left out.", "The remaining notes are on the crystal's structure and ground state.", "The crystal lies 16 meV per atom above another structure of this formula, one from the Materials Project in space group P-62m."]}, "run_times": {"this_property": ["Choice of a supercell: 2 s on 16 vCPUs (AMD EPYC).", "r²SCAN single point, 6 runs (spin-polarised): from 30 s (12 atoms, 900 k-points) to 9.5 min (72 atoms, 150 k-points) on 16 vCPUs (AMD EPYC), summing to 27 min.", "r²SCAN relaxation in a fixed cell, 9 runs (72 atoms, 3×3×3 k-mesh, spin-polarised): from 1.9 min (4 steps) to 4.9 min (5 steps) on 16 vCPUs (AMD EPYC), summing to 30 min.", "Together these used 15 vCPU-hours.", "Its runs, timed or not, include those on the perfect crystal, but not any shared ones behind its elements' energies and its competing phases."]}}